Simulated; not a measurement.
{"formula": "Sr6InCr(BO3)6", "space_group": "R-3", "property": "magnetic ordering temperature, exchange couplings and magnons", "method": {"name": "r²SCAN+U (U = 1 eV on Cr) fit to collinear orders' energies, with a classical Monte Carlo", "program": "The DFT code and UppASD 6.0.2", "known_error": "On oxides and fluorides with a U it was mostly too low, and came within a quarter of the measured ordering temperature for 7 of 9 in our first test but only 1 of 11 in a second, where it gave 0.1 to 2 times the measured one, and it was far too high for a ferromagnetic iodide."}, "notes": ["These values belong to the calculated collinear order, which may well not be the real one, and another order would have others.", "The couplings are from the energies of collinear orders, with the relaxed crystal held. 6 runs were made, in cells of up to 64 atoms. The k-meshes have 12 to 27 points.", "The remaining notes are on the crystal's structure and ground state.", "In our tests on oxides, the gap in r²SCAN with a U missed measured ones by 0.5 eV on average, and was about as often too wide as too narrow.", "r²SCAN+U can choose the wrong magnetic order, or give one to a crystal that really has none."], "caution": "The crystal's structure or ground state is in some doubt; see the notes after the results.", "structure": {"cell": {"a": 12.094, "c": 9.094}, "sites": [["Sr", "18f", 0.0408, 0.472, 0.3051], ["In", "3a", 0, 0, 0], ["Cr", "3b", 0, 0, 0.5], ["B", "18f", 0.0562, 0.1893, 0.2378], ["O", "18f", 0.0092, 0.2638, 0.1877], ["O", "18f", 0.0287, 0.8738, 0.1464], ["O", "18f", 0.0453, 0.1575, 0.3855]], "relaxed_in": "r²SCAN+U (U = 1 eV on Cr)", "starting_structure": "a calculated one from the Materials Cloud three-dimensional crystals database, as copied in the data set Massive Atomic Diversity"}, "values": {"curie_temperature_K": null}, "ground_state": {"method": "r²SCAN+U", "program": "dft", "energy_above_hull_meV_per_atom": 0, "magnetic_order": "ferromagnetic", "kind_of_order_is_decided_in_this_method": false}, "notes_on_the_results": {"notes": ["They are fitted to E = −Σ J e·e over pairs of unit vectors, so a positive J favours parallel spins. There are 3 couplings, out to 9.2 Å, which take in those of longer bonds. They have as many terms as there are energies, so nothing tests the fit. The spins are Cr 3.0 μB, by the orders' net moments.", "No coupling reaches 0.01 meV, so its spins are as good as free, and there are no values.", "The remaining notes are on the crystal's structure and ground state.", "The magnetic order is undecided, since the lowest states are too close to rank with confidence. The spins lie 7.6 Å or more apart and hardly couple, so they would be paramagnetic at all but the lowest temperatures."]}, "run_times": {"this_property": ["r²SCAN+U single point, 6 runs (64 atoms, spin-polarised): from 30 s (18 k-points) to 87 s (12 k-points) on 16 vCPUs, summing to 5.3 min."]}}